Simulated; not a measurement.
{"formula": "Rb2Ag2BaCl6", "space_group": "C2/m", "property": "relaxed structure and formation energy", "method": {"name": "r²SCAN+rVV10", "program": "dft"}, "notes": ["A learned potential took the relaxation's first steps, and DFT finished it. No distortion of lower symmetry was looked for, except any that an order of spins or orbitals brings, so the crystal may be unstable against one.", "The hull is built from a list of measured and predicted phases of these elements, in the same method. Most of those were relaxed by a learned potential and then loosely by DFT, which in a few left the potential's cell as it was.", "In our tests the cohesive energies of 22 transition metals missed by 0.4 eV per atom on average, and a compound carries its elements' errors in proportion.", "A label such as Cl1 counts that element's sites, in the structure's order.", "The formation energy is relative to bcc Rb, fcc Ag, bcc Ba and Cl₂ molecules.", "Our list of phases has no other structure of this formula, so none was compared.", "r²SCAN+rVV10 puts Cu's and Ag's filled d levels too high, so such a compound's gap is typically 1 to 2 eV too narrow, and can close."], "values": {"formation_energy_eV_per_atom": -1.809, "energy_above_hull_meV_per_atom": 98, "cohesive_energy_eV_per_atom": 3.45, "band_gap_eV": 3.41, "gap_is_direct": false, "least_direct_gap_eV": 3.49, "density_g_per_cm3": 3.45, "volume_Å3_per_atom": 32.2, "magnetic_order": "none", "dimensions_of_bonding": 3, "is_polar": false, "nearest_neighbours_Å": {"Ag–Cl": 2.44, "Ba–Cl": 3.02, "Rb–Cl": 3.25}, "neighbours": {"Rb": "7 Cl (5 at 3.25 to 3.29 and 2 at 4.02 Å) [1 more Cl at 4.23 Å]", "Ag": "5 Cl (1 at 2.44, 2 at 2.57 and 2 at 3.27 Å) and 1 Ag at 2.80 Å", "Ba": "6 Cl (4 at 3.02 and 2 at 3.03 Å) [BaCl₆ octahedron, angles 82 to 98°]", "Cl1": "1 Ag at 2.44 Å, 1 Ba at 3.03 Å and 3 Rb (1 at 3.25 and 2 at 4.02 Å)", "Cl2": "2 Ag at 2.57 and 3.27 Å, 1 Ba at 3.02 Å and 2 Rb at 3.26 and 3.29 Å"}, "lowest_mixture_of_other_formulas": [{"formula": "Rb2AgCl3", "space_group": "Pnma", "share_of_atoms": 0.545, "formation_energy_eV_per_atom": -1.755, "structure_is_from": "the Materials Project"}, {"formula": "BaCl2", "space_group": "Pnma", "share_of_atoms": 0.273, "formation_energy_eV_per_atom": -3.03, "structure_is_from": "the Materials Project"}, {"formula": "AgCl", "space_group": "Fm-3m", "share_of_atoms": 0.182, "formation_energy_eV_per_atom": -0.673, "structure_is_from": "the Materials Project"}], "energy_above_that_mixture_meV_per_atom": 98}, "structure": {"cell": {"a": 14.013, "b": 7.548, "c": 7.481, "beta": 116.45}, "sites": [["Rb", "4i", 0.2387, 0, 0.6823], ["Ag", "4i", 0.4308, 0, 0.2953], ["Ba", "2a", 0, 0, 0], ["Cl", "4i", 0.2364, 0, 0.115], ["Cl", "8j", 0.0704, 0.2616, 0.3406]], "relaxed_in": "r²SCAN+rVV10", "before_relaxation": {"source": "a calculated one from the Alexandria database", "space_group": "C2/m", "cell": {"a": 13.827, "b": 7.972, "c": 8.034, "beta": 117.99}, "sites": [["Rb", "4i", 0.2326, 0, 0.6775], ["Ag", "4i", 0.4445, 0, 0.2883], ["Ba", "2a", 0, 0, 0], ["Cl", "4i", 0.2421, 0, 0.0955], ["Cl", "8j", 0.0709, 0.2528, 0.3267]]}}, "notes_on_the_results": {"notes": ["Through its 5 Cl, Ag shares a face with 1 Ag, and corners with 5 Ba. Through its 6 Cl, Ba shares corners with 10 Ag. That count leaves out Rb.", "No moments survive from a start with parallel spins.", "The band gap is indirect, from the zone-boundary point k = (0, 0, 0.5) to Γ. The least direct gap lies at Γ. Here k is in the reciprocal axes of the conventional cell."], "on_the_method": {"known_error": "On compounds with a large volume per atom in our tests, it missed measured formation enthalpies by 0.06 eV per atom and volumes by 1.7% on average. Its competing phases and elements may have used any of our builds. Put on one zero, their energies agreed within 0.13 meV per atom in nine of ten, but about one magnetic run in fifty ended in another state."}}, "run_times": {"relaxation_and_ground_state": ["The learned potential PET-MAD, first guess at the structure, which DFT may not use (11 atoms): 15 s on 4 vCPUs (AMD EPYC).", "r²SCAN+rVV10 single point (11 atoms, 3×3×3 k-mesh, spin-polarised): 22 s on 4 vCPUs (Intel Xeon).", "r²SCAN+rVV10 single point (11 atoms, 120 k-points): 13 s on 16 vCPUs (Intel Xeon).", "r²SCAN+rVV10 relaxation (11 atoms, 3×3×3 k-mesh, 6 steps): 16 s on 16 vCPUs (Intel Xeon).", "r²SCAN+rVV10 single point with band energies (11 atoms, 3×3×3 k-mesh, bands at 81 k-points): 11 s on 16 vCPUs (Intel Xeon).", "r²SCAN+rVV10 single point with band energies (11 atoms, 3×3×3 k-mesh, bands at 20 k-points): 15 s on 4 vCPUs (Intel Xeon).", "Together these used 14 vCPU-minutes."]}}